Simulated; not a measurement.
{"formula": "La2YTaO7", "space_group": "Cmcm", "property": "band gap under pressure", "method": {"name": "r²SCAN, from cells of slightly less and more volume with the shape and atoms relaxed, at 0 K", "program": "dft", "known_error": "In our tests of r²SCAN on nine mostly stiff crystals without moments, the gap's dE/d ln V was on average 1.0 eV from the measured one and its dE/dP 7 meV per GPa, though a soft crystal's error per GPa can be many times that."}, "notes": ["The slopes leave out spin–orbit coupling, which can change them.", "The remaining notes are on the crystal's structure and ground state.", "In a wide-gap oxide of Ti, V, Nb, Ta, Mo or W, the gap in r²SCAN is typically 0 to 15% below the measured edge of absorption, by our tests."], "caution": "Some of these results are doubtful; see the notes after them.", "structure": {"cell": {"a": 7.59, "b": 11.022, "c": 7.685}, "sites": [["La", "8g", 0.2345, 0.2666, 0.25], ["Y", "4a", 0, 0, 0], ["Ta", "4b", 0, 0.5, 0], ["O", "4c", 0, 0.1272, 0.25], ["O", "4c", 0, 0.4479, 0.25], ["O", "4c", 0, 0.88, 0.25], ["O", "16h", 0.1932, 0.3803, 0.5274]], "relaxed_in": "r²SCAN", "starting_structure": "a guess, made by putting other elements into another crystal's structure, and relaxing or resizing it with learned potentials"}, "values": {"gap_slope_with_pressure_meV_per_GPa": -14.7, "gap_slope_with_log_volume_eV": 2.16, "least_direct_gap_slope_with_log_volume_eV": null, "hydrostatic_bulk_modulus_GPa": 146}, "ground_state": {"method": "r²SCAN", "program": "dft", "energy_above_hull_meV_per_atom": 79, "band_gap_eV": 3.95, "band_gap_with_spin_orbit_eV": 3.85, "magnetic_order": "none"}, "notes_on_the_results": {"notes": ["With 2% less and more volume (steps of 0.02 in ln V), and the shape and atoms relaxed, the pressure changes by +3.05 and −2.80 GPa, which is a bulk modulus of 146 GPa. Each 1% of volume changes a by 0.55%, b by 0.25% and c by 0.20%.", "The r²SCAN gap changes by −46 meV when squeezed and by +41 meV when stretched, so dE/d ln V is 2.16 eV and dE/dP is −14.7 meV per GPa.", "The least direct gap changes by −47 meV when squeezed and by +24 meV when stretched. Those make no single slope. The squeezed side alone gives a dE/d ln V of 2.33 eV and the stretched side 1.21, and neither counts as a result."]}, "run_times": {"this_property": ["r²SCAN relaxation in a fixed cell, 6 runs (22 atoms, 128 k-points): from 14 s (2 steps) to 24 s (5 steps) on 16 vCPUs, summing to 1.8 min.", "r²SCAN single point with band energies, 3 runs (22 atoms, 36 k-points, bands at 37 k-points): 7 to 10 s each on 16 vCPUs, summing to 26 s.", "Together these used 36 vCPU-minutes."]}}